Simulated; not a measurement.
{"formula": "AgCrSe2", "space_group": "R3m", "property": "refractive index and optical absorption", "method": {"name": "r²SCAN by independent particles, moved to HSE06's gap, without excitons, local fields, phonons or spin–orbit coupling", "program": "dft", "known_error": "We have no test on magnets, and in our tests on 54 other crystals with direct gaps over 1.2 eV, it missed the refractive index measured below the gap by 3% on average."}, "notes": ["In a magnet one shift for all transitions is crude, and those within an ion's own shell, which colour many such crystals, are missing.", "HSE06 can open a false gap in a magnetic chalcogenide, pnictide or intermetallic compound of V, Cr, Fe, Co or Ni that is really a metal, or make a real gap far too wide: in one of our tests three times the measured one.", "The onsets share the error of HSE06's gap. In our tests on 44 magnetic insulators of 3d metals, HSE06 missed the measured gap, mostly an edge of absorption, by 0.7 eV on average, and was usually too wide.", "The remaining notes are on the crystal's structure and ground state.", "r²SCAN can choose the wrong magnetic order, or give one to a crystal that really has none."], "caution": "Some of these results are doubtful; see the notes after them.", "values": {"refractive_index_at_long_wavelengths": 3.15, "electronic_permittivity": 9.89, "refractive_index_at_589_nm": 4.12, "refractive_index_at_589_nm_by_polarisation": {"across c": 4.15, "along c": 4.06}, "birefringence_at_long_wavelengths": 0.018, "birefringence_at_589_nm": 0.082, "abbe_number": null, "onset_of_direct_absorption_at_1_per_μm_eV": 1.92, "onset_above_band_gap_eV": 0.68, "onset_of_direct_absorption_at_10_per_μm_eV": 1.99, "direct_absorption_at_589_nm_per_μm": 19, "efficiency_of_an_ideal_solar_cell_0.5_μm_thick_by_direct_absorption_percent": 13.9}, "structure": {"cell": {"a": 3.73, "c": 21.102}, "sites": [["Ag", "3a", 0, 0, 0], ["Cr", "3a", 0, 0, 0.151], ["Se", "3a", 0, 0, 0.4169], ["Se", "3a", 0, 0, 0.8801]], "relaxed_in": "r²SCAN", "starting_structure": "a measured one from the Crystallography Open Database"}, "ground_state": {"method": "r²SCAN", "program": "dft", "energy_above_hull_meV_per_atom": 0, "magnetic_order": "antiferromagnetic"}, "notes_on_the_results": {"notes": ["Every transition is moved up by 0.60 eV, which makes the least direct gap 1.92 eV, as in HSE06. The band gap in HSE06 is 1.25 eV, and without phonons nothing is absorbed between the two.", "The transition across r²SCAN's least direct gap is weak: its Kane energy 2|p|²/m is 0.77 eV, as a mean over polarisations (1.1 across c and 0.00 along c). The first transition at that point whose mean Kane energy is 1 eV or more lies 0.49 eV higher. But absorption is strong just above that gap, so the transition across the least direct gap doesn't describe the edge.", "The polarisations' onsets lie close together: their spread, from where one reaches 1 per μm to where all do, is 0.01 eV.", "Up to 9 eV, the mean ε₂, smoothed, has peaks of 11 at 3.5 eV and 9.3 at 4.8 eV.", "Light of 589 nm lies above the direct gap, so the index there is the real part of a complex one, which we haven't tested and which can change fast with the wavelength. The mean index doesn't rise from 656 nm to 486, where it is 4.05 and 3.57, so it has no Abbe number.", "Sunlight (AM1.5G) offers 37.8 mA/cm² above the band gap of 1.25 eV, of which a film 500 nm thick on a mirror, with no reflection at its front, absorbs 16.3. With only the radiative loss of a perfect absorber with that gap, a film's efficiency would be 13.9%. That counts only direct absorption. With so indirect a gap a real film also absorbs with a phonon's help, as silicon does, and could be far more efficient.", "The remaining notes are on the crystal's structure and ground state.", "Learned potentials relaxed some other structures of this formula and put them higher, and DFT didn't calculate them, so one may still be lower.", "Without a U, the gap in r²SCAN of a compound with moments on an open d shell can be several times too narrow."]}, "run_times": {"this_property": ["HSE06 single point with band energies, 2 runs (8 atoms, 49 k-points, bands at 3 k-points, spin-polarised): 63 to 66 s each on 16 vCPUs (AMD EPYC).", "PBEsol+U single point, 6 runs (8 atoms, 16 k-points, spin-polarised): 4 to 7 s each on 4 vCPUs, summing to 27 s.", "PBEsol+U search for the lowest filling of the orbitals (8 atoms, 16 k-points, spin-polarised, light settings): 3 s on 4 vCPUs (AMD EPYC).", "r²SCAN single point with independent-particle optics, 2 runs (8 atoms, 256 k-points, spin-polarised): 49 s (1 k-point for the optics, 22 empty bands) and 5.7 min (43 empty bands) on 4 vCPUs.", "Together these used 63 vCPU-minutes."]}}